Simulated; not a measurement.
{"series": "The intrinsic stacking fault on (1 1 1) in zinc-blende AlAs, by normal strain", "what_changes": "the normal strain", "about": "These values are gathered from the members' own records, and the series may have further members that aren't given here. A pair of members is compared in the methods that have both. The methods disagree on it if two put it in opposite orders, each by more than any stated margin, and it's otherwise too close to tell if one is within that margin. Signs are counted likewise. A percentage is null where the mean size is within the margin. Agreement between methods doesn't show that they're right.", "quantities": [{"quantity": "the fault's energy, in mJ/m²", "methods_and_checks": [{"for": ["−3% of normal strain", "+3% of normal strain"], "about": "r²SCAN relaxed a member in the DFT code, with plane waves and PAW, and any other functional is a single point on that structure, scaled to its own volume but for HSE06 and TASK. The strain lies along the normal, with the plane's lattice held. Every functional's energy is at r²SCAN's constant normal stress, and counts the work done against that, which is most of the strain's effect, so their agreement on it says little. Against measured intrinsic, I2 and single Shockley faults in 20 semiconductors, the median error was 10% (6 mJ/m²) in r²SCAN, 11% in HSE06, 18% in PBEsol and 29% in LDA. r²SCAN missed by a factor of 1.7 to 4.6 in ZnO, where it was low, and in GaN, InN, BeO, ZnS and ZnSe, where it was high. Other stackings' energies weren't checked. The effect of strain or of carriers hasn't been checked against measurements."}, {"for": ["none"], "about": "r²SCAN relaxed a member in the DFT code, with plane waves and PAW, and any other functional is a single point on that structure, scaled to its own volume but for HSE06 and TASK. Against measured intrinsic, I2 and single Shockley faults in 20 semiconductors, the median error was 10% (6 mJ/m²) in r²SCAN, 11% in HSE06, 18% in PBEsol and 29% in LDA. r²SCAN missed by a factor of 1.7 to 4.6 in ZnO, where it was low, and in GaN, InN, BeO, ZnS and ZnSe, where it was high. Other stackings' energies weren't checked."}], "members": [{"member": "−3% of normal strain", "r2SCAN": 40.6, "HSE06": 34.6, "PBEsol": 29.4, "LDA": 31.2}, {"member": "none", "r2SCAN": 27.1, "HSE06": 23.5, "PBEsol": 18.4, "LDA": 19.7}, {"member": "+3% of normal strain", "r2SCAN": 17.6, "HSE06": 15.8, "PBEsol": 11.2, "LDA": 12.2}], "agreement": {"margin": 2.0, "all methods": {"on_each_member's_sign": {"agree": 3, "disagree": 0}, "on_each_pair's_order": {"agree": 3, "disagree": 0}}, "HSE06 against r2SCAN": {"on_each_member's_sign": {"agree": 3, "disagree": 0}, "on_each_pair's_order": {"agree": 3, "disagree": 0}, "mean_difference": -3.8, "mean_absolute_difference_as_percent_of_the_mean_size": 13.4, "mean_absolute_difference_in_changes_between_members_as_percent_of_their_mean_size": 18.3}, "PBEsol against r2SCAN": {"on_each_member's_sign": {"agree": 3, "disagree": 0}, "on_each_pair's_order": {"agree": 3, "disagree": 0}, "mean_difference": -8.77, "mean_absolute_difference_as_percent_of_the_mean_size": 30.8, "mean_absolute_difference_in_changes_between_members_as_percent_of_their_mean_size": 20.9}, "LDA against r2SCAN": {"on_each_member's_sign": {"agree": 3, "disagree": 0}, "on_each_pair's_order": {"agree": 3, "disagree": 0}, "mean_difference": -7.4, "mean_absolute_difference_as_percent_of_the_mean_size": 26.0, "mean_absolute_difference_in_changes_between_members_as_percent_of_their_mean_size": 17.4}}}, {"quantity": "the narrowing of the gap in the repeated cell, in eV", "methods_and_checks": [{"for": ["−3% of normal strain", "+3% of normal strain"], "about": "Repeating the fault confines an edge that it doesn't bind, which lessens a narrowing or makes it negative. A lone fault has no such part. r²SCAN relaxed a member in the DFT code, with plane waves and PAW, and any other functional is a single point on that structure, scaled to its own volume but for HSE06 and TASK. Against 12 measured falls of an exciton's energy at stacking faults, HSE06's narrowing had a median error of 23% (0.03 eV). It was within 15% for six of seven faults in 4H-SiC and 78% too large for the (4,1) fault, and 31 to 52% too small in GaN, ZnO and GaAs. Other boundaries' levels weren't checked. Cells half as long again moved five narrowings by 0.02 eV (14%) on average, and more than doubled 3C-SiC's, which is polar. The effect of strain or of carriers hasn't been checked against measurements."}, {"for": ["none"], "about": "Repeating the fault confines an edge that it doesn't bind, which lessens a narrowing or makes it negative. A lone fault has no such part. r²SCAN relaxed a member in the DFT code, with plane waves and PAW, and any other functional is a single point on that structure, scaled to its own volume but for HSE06 and TASK. Against 12 measured falls of an exciton's energy at stacking faults, HSE06's narrowing had a median error of 23% (0.03 eV). It was within 15% for six of seven faults in 4H-SiC and 78% too large for the (4,1) fault, and 31 to 52% too small in GaN, ZnO and GaAs. Other boundaries' levels weren't checked. Cells half as long again moved five narrowings by 0.02 eV (14%) on average, and more than doubled 3C-SiC's, which is polar."}], "members": [{"member": "−3% of normal strain", "HSE06": -0.034, "r2SCAN": -0.033, "TASK": -0.036}, {"member": "none", "HSE06": -0.006, "r2SCAN": -0.009, "TASK": -0.015}, {"member": "+3% of normal strain", "HSE06": -0.009, "r2SCAN": -0.012, "TASK": -0.019}], "agreement": {"margin": 0.01, "all methods": {"on_each_member's_sign": {"agree": 1, "disagree": 0, "too_close_to_tell": 2}, "on_each_pair's_order": {"agree": 2, "disagree": 0, "too_close_to_tell": 1}}, "r2SCAN against HSE06": {"on_each_member's_sign": {"agree": 1, "disagree": 0, "too_close_to_tell": 2}, "on_each_pair's_order": {"agree": 2, "disagree": 0, "too_close_to_tell": 1}, "mean_difference": -0.00167, "mean_absolute_difference_as_percent_of_the_mean_size": 14.3, "mean_absolute_difference_in_changes_between_members_as_percent_of_their_mean_size": 14.3}, "TASK against HSE06": {"on_each_member's_sign": {"agree": 1, "disagree": 0, "too_close_to_tell": 2}, "on_each_pair's_order": {"agree": 2, "disagree": 0, "too_close_to_tell": 1}, "mean_difference": -0.007, "mean_absolute_difference_as_percent_of_the_mean_size": 42.9, "mean_absolute_difference_in_changes_between_members_as_percent_of_their_mean_size": 28.6}}}]}